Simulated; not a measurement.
{"formula": "YFeIr", "space_group": "Imma", "property": "electric field gradients and quadrupole couplings", "method": {"name": "r²SCAN", "program": "dft", "known_error": "These runs use the DFT code's usual PAW data, as the ground state did."}, "notes": ["The gradients are for atoms at rest. Vzz is the tensor's principal value of largest size. A coupling is the size of eQVzz/h, for the isotope's tabulated quadrupole moment Q (Stone, IAEA, INDC(NDS)-0833, 2021).", "Spin–orbit coupling is left out, which can move the gradients at and beside Ir. In our tests it moved some heavy elements' by next to nothing, and Bi's in Bi₂Se₃ by over half.", "The gradients are those of the magnetic state, whose order, uneven filling of the orbitals or slight distortion can give a site a gradient or an asymmetry that the structure's symmetry forbids. Where it makes a site's atoms differ, the largest is given. An NQR line leaves out the hyperfine field of that order, which would split it.", "The remaining notes are on the crystal's structure and ground state.", "r²SCAN puts the magnetic metals Cr, Fe and Co too low in energy beside many of their compounds, so one that has been made can seem unstable, most of all where that element is among its competing phases.", "r²SCAN can give a metal moments that are too large, or that the real one lacks, and can choose the wrong order."], "caution": "Some of these results are doubtful; see the notes after them.", "values": {"sites": {"Y": {"Vzz_1e21_V_per_m2": -1.54, "asymmetry": 0.85}, "Fe": {"Vzz_1e21_V_per_m2": -4.48, "asymmetry": 0.54}, "Ir": {"Vzz_1e21_V_per_m2": -25.0, "asymmetry": 0.39, "Vzz_axis": "at 47° to its shortest bond (to Fe)", "isotope": "191Ir", "quadrupole_coupling_size_MHz": 493, "highest_NQR_line_MHz": 253}}}, "structure": {"cell": {"a": 5.097, "b": 5.591, "c": 7.292}, "sites": [["Y", "4e", 0, 0.25, 0.6247], ["Fe", "4c", 0.25, 0.25, 0.25], ["Ir", "4a", 0, 0, 0]], "relaxed_in": "r²SCAN", "starting_structure": "a calculated one, made by putting other elements into a structure from the Materials Project or the Crystallography Open Database and relaxing it with the learned potential PET-OMat"}, "ground_state": {"method": "r²SCAN", "program": "dft", "energy_above_hull_meV_per_atom": 4, "magnetic_order": "ferromagnetic"}, "notes_on_the_results": {"notes": ["By Löwdin's projections in the DFT code, Ir's d orbitals hold 8.09 electrons, and dxy + dx²−y² − (dxz + dyz)/2 − dz² is +0.12, with z along the axis of Vzz. These counts move charge from anions to cations, so they compare only between sites with like neighbours, and to about 0.03 electron. A positive imbalance makes Vzz more positive, but uneven p orbitals, which aren't counted, often outweigh it.", "The gradient at Ir is less sure than the known error says.", "At Y and Fe, a coarser mesh of k-points may change the gradient by up to a quarter, or by 0.04 × 10²¹ V/m² where it is small.", "Where the asymmetry is near 1, Vzz's sign and axis say little."]}, "run_times": {"this_property": ["r²SCAN single point with electric field gradients (6 atoms, 3,888 k-points, spin-polarised): 46 s on 16 vCPUs (Intel Xeon).", "r²SCAN single point with electric field gradients on a coarser k-mesh as a check (6 atoms, 1,728 k-points, spin-polarised): 79 s on 4 vCPUs (Intel Xeon).", "r²SCAN single point (6 atoms, 1,024 k-points, spin-polarised): 27 s on 16 vCPUs (AMD EPYC).", "Together these used 25 vCPU-minutes."]}}